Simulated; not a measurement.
{"formula": "ScFeCo2C", "space_group": "P4/mmm", "property": "electric field gradients and quadrupole couplings", "method": {"name": "r²SCAN", "program": "dft", "known_error": "In our tests on 74 crystals, none a known magnet or with a U, 83 quadrupole couplings lay typically 10% from the measured ones, but small ones can be far off, and in four salts with nearly degenerate d orbitals Fe's Mössbauer splittings were mostly 1.6 to 3 times too large."}, "notes": ["The gradients are for atoms at rest. Vzz is the tensor's principal value of largest size. A coupling is the size of eQVzz/h, for the isotope's tabulated quadrupole moment Q (Stone, IAEA, INDC(NDS)-0833, 2021).", "The gradients are those of the magnetic state, whose order, uneven filling of the orbitals or slight distortion can give a site a gradient or an asymmetry that the structure's symmetry forbids. Where it makes a site's atoms differ, the largest is given. An NQR line leaves out the hyperfine field of that order, which would split it.", "The remaining notes are on the crystal's structure and ground state.", "r²SCAN puts the magnetic metals Cr, Fe and Co too low in energy beside many of their compounds, so one that has been made can seem unstable, most of all where that element is among its competing phases.", "r²SCAN can give a metal moments that are too large, or that the real one lacks, and can choose the wrong order."], "caution": "Some of these results are doubtful; see the notes after them.", "values": {"sites": {"Sc": {"Vzz_1e21_V_per_m2": 0.81, "asymmetry": 0.0, "Vzz_axis": "along c", "isotope": "45Sc", "quadrupole_coupling_size_MHz": 4.33, "highest_NQR_line_MHz": 0.928}, "Fe": {"Vzz_1e21_V_per_m2": -3.99, "asymmetry": 0.0}, "Co": {"Vzz_1e21_V_per_m2": -3.5, "asymmetry": 0.55, "isotope": "59Co", "quadrupole_coupling_size_MHz": 35.5, "highest_NQR_line_MHz": 7.37}, "C": {"Vzz_1e21_V_per_m2": 0.04, "asymmetry": 0.0}}}, "structure": {"cell": {"a": 3.835, "c": 3.831}, "sites": [["Sc", "1a", 0, 0, 0], ["Fe", "1c", 0.5, 0.5, 0], ["Co", "2e", 0, 0.5, 0.5], ["C", "1d", 0.5, 0.5, 0.5]], "relaxed_in": "r²SCAN", "starting_structure": "a calculated one from the Alexandria database"}, "ground_state": {"method": "r²SCAN", "program": "dft", "energy_above_hull_meV_per_atom": 224, "magnetic_order": "antiferromagnetic"}, "notes_on_the_results": {"notes": ["At Fe, Co and C, a coarser mesh of k-points may change the gradient by up to a quarter, or by 0.04 × 10²¹ V/m² where it is small.", "The remaining notes are on the crystal's structure and ground state.", "In its magnetic order, a distortion shifts atoms by up to 0.03 Å, which is averaged out in the structure that is given."]}, "run_times": {"this_property": ["r²SCAN single point with electric field gradients, 2 runs (10 atoms, spin-polarised): 39 s (1,620 k-points) and 82 s (3,388 k-points) on 16 vCPUs (AMD EPYC)."]}}